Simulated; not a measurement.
{"formula": "Sr3Al3Ge2SbO14", "space_group": "P321", "property": "refractive index and optical absorption", "method": {"name": "r²SCAN by independent particles, moved to HSE06's gap, without excitons, local fields, phonons or spin–orbit coupling", "program": "dft", "known_error": "In our tests on 54 crystals with direct gaps over 1.2 eV, it missed the refractive index measured below the gap by 3% on average, while Abbe numbers were about a quarter too high, and absorption near the edge was often only half the measured."}, "notes": ["If p, d or f levels of Sb form a band edge, spin–orbit coupling mixes them, which can brighten a weak or forbidden transition, though not one that parity forbids.", "The remaining notes are on the crystal's structure and ground state.", "The gap in r²SCAN is typically 20 to 30% too narrow, by our tests."], "structure": {"cell": {"a": 8.311, "c": 5.051}, "sites": [["Sr", "3e", 0.4259, 0, 0], ["Al", "3f", 0.7512, 0, 0.5], ["Ge", "2d", "1/3", "2/3", 0.4771], ["Sb", "1a", 0, 0, 0], ["O", "2d", "1/3", "2/3", 0.8167], ["O", "6g", 0.0969, 0.2194, 0.7633], ["O", "6g", 0.1586, 0.6998, 0.3339]], "relaxed_in": "r²SCAN", "starting_structure": "a calculated one from the Materials Cloud three-dimensional crystals database, as copied in the data set Massive Atomic Diversity"}, "values": {"refractive_index_at_long_wavelengths": 1.72, "electronic_permittivity": 2.96, "refractive_index_at_589_nm": 1.74, "refractive_index_at_589_nm_by_polarisation": {"across c": 1.73, "along c": 1.75}, "birefringence_at_long_wavelengths": 0.018, "birefringence_at_589_nm": 0.019, "abbe_number": 57, "onset_of_direct_absorption_at_1_per_μm_eV": 5.74, "onset_above_band_gap_eV": 0.27, "onset_of_direct_absorption_at_10_per_μm_eV": 6.49, "direct_absorption_at_589_nm_per_μm": 0, "efficiency_of_an_ideal_solar_cell_0.5_μm_thick_by_direct_absorption_percent": 0.0}, "ground_state": {"method": "r²SCAN", "program": "dft", "energy_above_hull_meV_per_atom": 0, "magnetic_order": "none"}, "notes_on_the_results": {"notes": ["Every transition is moved up by 1.10 eV, which makes the least direct gap 5.55 eV, as in HSE06. The band gap in HSE06 is 5.47 eV, and without phonons nothing is absorbed between the two.", "The transition across r²SCAN's least direct gap, at Γ, is weak: its Kane energy 2|p|²/m is 0.29 eV, as a mean over polarisations (0.00 across c and 0.88 along c). The first transition at that point whose mean Kane energy is 1 eV or more lies 0.15 eV higher.", "The polarisations' onsets lie close together: their spread, from where one reaches 1 per μm to where all do, is 0.04 eV.", "Up to 13 eV, the mean ε₂, smoothed, has peaks of 2.8 at 9.6 eV and 3.5 at 10.9 eV.", "The onsets share the error of HSE06's gap. In our tests on crystals other than halides to which it gave 4 to 6 eV, HSE06 missed 14 measured band gaps by 0.4 eV on average, nearly always too narrow, and 28 edges of absorption by as much, either way."]}, "run_times": {"this_property": ["HSE06 single point with band energies (23 atoms, 36 k-points, bands at 3 k-points): 80 s on 16 vCPUs (Intel Xeon).", "r²SCAN single point with independent-particle optics, 2 runs (23 atoms, 72 k-points): 28 s (1 k-point for the optics, 54 empty bands) and 20 min (82 empty bands) on 4 vCPUs (AMD EPYC).", "Together these used 1.7 vCPU-hours."]}}